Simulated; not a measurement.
{"formula": "Ca2CrVO7", "space_group": "Cm", "property": "surface energy and band edges", "of": {"face": "(1 1 0)", "terminations": ["2 O, with Ca at 0.48 Å and V at 0.93 Å beneath it as cut", "2 O, with Ca at 0.45 Å and Cr at 0.86 Å beneath it as cut"]}, "method": {"name": "r²SCAN+U (U = 1 eV on Cr and 1 eV on V) on a slab", "program": "dft"}, "notes": ["The cut breaks 13.9 Ca–O (2.35 to 2.39 Å) bonds per nm², for the two new faces together.", "The slab's two sides differ, so its energy and stress are their means, and any pair of numbers is in the order of the terminations.", "With a U, the d or f electrons at a face may have several states, and no other was sought.", "The slab is bare and stoichiometric. A learned potential (PET-OMat) chose its cut.", "The remaining notes are on the crystal's structure and ground state.", "r²SCAN+U can choose the wrong magnetic order, or give one to a crystal that really has none."], "caution": "Some of these results are doubtful; see the notes after them.", "values": {"mean_surface_energy_J_per_m2": null, "ionisation_energy_eV": null, "electron_affinity_eV": null}, "structure": {"cell": {"a": 7.193, "b": 9.232, "c": 4.946, "beta": 101.7}, "sites": [["Ca", "4b", 0, 0.1969, 0], ["Cr", "2a", 0.2704, 0, 0.5884], ["V", "2a", 0.7221, 0, 0.4153], ["O", "2a", 0.1197, 0, 0.2867], ["O", "2a", 0.4969, 0, 0.5042], ["O", "2a", 0.8853, 0, 0.7145], ["O", "4b", 0.2418, 0.3495, 0.226], ["O", "4b", 0.2611, 0.1479, 0.7846]], "relaxed_in": "r²SCAN+U (U = 1 eV on Cr and 1 eV on V)", "starting_structure": "a calculated one from the Open Quantum Materials Database", "slab": {"atoms": 33, "thickness_A": 16.8, "surface_cell": {"a": 4.95, "b": 5.85, "gamma": 82.8}}}, "ground_state": {"method": "r²SCAN+U", "program": "dft", "energy_above_hull_meV_per_atom": 53, "magnetic_order": "ferromagnetic", "kind_of_order_is_decided_in_this_method": false}, "notes_on_the_results": {"notes": ["Those differ slightly, which adds to the error of any difference between the runs, and can by itself fail a check.", "As cut, the slab seems to have an electric field inside, from a polar cut or from charge that passes between its sides, and it wasn't relaxed. Another termination of this face needn't have one. Such a field tilts a slab's levels, and makes its energy depend on its thickness. So its figures are unreliable, and none is given as a value.", "The remaining notes are on the crystal's structure and ground state.", "The magnetic order is undecided, since the lowest states are too close to rank with confidence.", "The gap depends on the order: in r²SCAN+U and on the same k-points, another state, with opposed spins and no net moment, has a gap that is 0.23 eV wider.", "In our tests on oxides of tetravalent or pentavalent Cr, so narrow a gap in r²SCAN with a U was typically a quarter of HSE06's. So it may be several times too narrow, though the only one that we could set against measurement was too wide."], "on_the_method": {"known_error": "None applies, since it gives no value."}}, "run_times": {"this_property": ["The learned potential PET-OMat, first guess at the structure, which DFT may not use (11 atoms): 6 s on 4 vCPUs (AMD EPYC).", "The learned potential PET-OMat, screening and relaxations of candidate slabs, 5 runs (at most 96 atoms): from 73 s (1 face) to 8.0 min (14 faces) on 16 vCPUs (AMD EPYC), summing to 15 min.", "r²SCAN+U single point, 27 runs (spin-polarised): from 18 s (11 atoms, 176 k-points) to 30 min (88 atoms, 48 k-points, cell with vacuum) on 16 vCPUs (Intel Xeon), summing to 3.6 h.", "r²SCAN+U single point (33 atoms, 30 k-points, spin-polarised, cell with vacuum): 3.3 min on 16 vCPUs (Intel Xeon).", "r²SCAN+U single point (88 atoms, 48 k-points, spin-polarised, cell with vacuum): 56 min on 32 vCPUs (Intel Xeon).", "r²SCAN+U relaxation in a fixed cell, 16 runs (spin-polarised): from 32 s (11 atoms, 192 k-points, 6 steps) to 30 min (88 atoms, 24 k-points, cell with vacuum, 12 steps) on 16 vCPUs, summing to 2.6 h.", "r²SCAN+U single point with band energies, 4 runs (spin-polarised, cell with vacuum): from 4.1 min (55 atoms, 24 k-points, bands at 29 k-points) to 28 min (88 atoms, 48 k-points, bands at 17 k-points) on 16 vCPUs (Intel Xeon), summing to 67 min.", "r²SCAN+U single point with band energies, 2 runs (11 atoms, bands at 1 k-point, spin-polarised): 19 s (54 k-points) and 31 s (135 k-points) on 4 vCPUs (Intel Xeon).", "HSE06 single point with band energies (11 atoms, 54 k-points, bands at 3 k-points, spin-polarised): 52 s on 16 vCPUs (Intel Xeon).", "HSE06 single point, 2 runs (spin-polarised, cell with vacuum): 29 min (33 atoms, 12 k-points) and 2.7 h (44 atoms, 9 k-points) on 16 vCPUs (Intel Xeon).", "HSE06 single point, unfinished (55 atoms, 6 k-points, spin-polarised, cell with vacuum): 5.0 h on 16 vCPUs (Intel Xeon).", "Together these used 283 vCPU-hours.", "These runs were for 8 cuts of its faces together."]}}